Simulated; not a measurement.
{"formula": "Hf2NbRh", "space_group": "P4/mmm", "property": "orbital make-up of the electronic states", "method": {"name": "r²SCAN, with Löwdin's projections of the states", "program": "our DFT code", "known_error": "In our tests on 61 crystals, our DFT code and VASP agreed within 0.05 eV on a centre and 1 point on a share nine times in ten, but another choice of orbitals often changes a share by 10 to 60% of itself, and typically moves a centre by 0.1 eV, or by 0.3 for an early metal's d and 0.7 for a metal's p."}, "notes": ["Our DFT code projects the states on free atoms' orbitals, made orthogonal by Löwdin's method, and our own script averages over energy, so counts and shares are approximate.", "A shell's centre is the mean energy of the middle 80% of its filled states, over all its element's atoms, and its marks are the means around their 10% and 90% points. Its count includes its share of the bonds, so a formally empty shell has one too.", "Energies are from the Fermi level, and states are counted down to −12 eV, or −17 for Hf 5d and Nb 4d. A shell may have gaps between its marks, so its centre is a mean and needn't be a level. Weight in a distant band can pull a mark far out, and the centre too.", "Densities of states are of both spins, and are converged to about 5%, except beside narrow peaks and in dips. Those at the Fermi level are averaged over about 0.1 eV, so beside a steep edge they take in its tail.", "The rest of the states lies in shells that aren't named, such as most elements' outer s, or in no orbital, as between the atoms. Most metals' empty p shells aren't projected on, so their neighbours' counts and shares take in part of that weight.", "These states are calculated without spin–orbit coupling, which would split Hf 5d."], "values": {"filled_shells": {"Hf 5d": {"electrons_per_atom": 2.9, "centre_eV": -2.04, "lower_mark_eV": -4.0, "upper_mark_eV": -0.3}, "Nb 4d": {"electrons_per_atom": 4.5, "centre_eV": -1.5, "lower_mark_eV": -3.7, "upper_mark_eV": -0.2}, "Rh 4d": {"electrons_per_atom": 8.2, "centre_eV": -2.97, "lower_mark_eV": -4.1, "upper_mark_eV": -1.6}}, "states_at_the_fermi_level_per_eV_per_atom": 1.01, "mean_states_per_eV_per_atom_in_ranges_from_the_fermi_level": {"−1.5 to 0 eV": 1.02, "−0.3 to 0 eV": 1.42, "0 to 0.3 eV": 0.92, "0 to 1.5 eV": 0.71}, "shares_at_the_fermi_level_percent": {"Nb 4d": 45, "Hf 5d": 34, "Rh 4d": 8, "the rest": 13}, "states_at_the_fermi_level_per_eV_per_atom_of_its_element": {"Hf 5d": 0.69, "Nb 4d": 1.8, "Rh 4d": 0.31}}, "structure": {"cell": {"a": 4.757, "c": 3.226}, "sites": [["Hf", "2e", 0, 0.5, 0.5], ["Nb", "1a", 0, 0, 0], ["Rh", "1c", 0.5, 0.5, 0]], "relaxed_in": "r²SCAN", "starting_structure": "a calculated one from the Alexandria database"}, "ground_state": {"method": "r²SCAN", "program": "our DFT code", "energy_above_hull_meV_per_atom": 95, "magnetic_order": "none"}, "notes_on_the_results": {"notes": ["Within 1.5 eV of the Fermi level the density of states, per eV and atom and averaged over about 0.1 eV, is highest (1.57) at −0.20 eV. It stays above half of that from −1.63 to +0.28 eV, which reaches beyond those 1.5 eV. Within 1.5 eV of the Fermi level it is lowest (0.55) at +0.65 eV."]}, "run_times": {"this_property": ["Our DFT code, r²SCAN single point with density of states (4 atoms, 704 k-points, 3,920-point k-mesh for the density of states): 55 s on 4 vCPUs (Intel Xeon)."]}}